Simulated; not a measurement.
{"material": "In₀.₃₁₂₅Al₀.₆₈₇₅N/Al₀.₂₅Ga₀.₇₅N on GaN(10−10)", "family": "junctions of wurtzite nitrides and oxides", "design": {"substrate": "GaN", "face": "10-10", "first": "In0.3125Al0.6875N", "second": "Al0.25Ga0.75N"}, "junction": "In₀.₃₁₂₅Al₀.₆₈₇₅N/Al₀.₂₅Ga₀.₇₅N on GaN(10−10)", "substrate": "GaN", "face": "10-10", "method": "VASP 6.6.1, with our DFT code for larger cells. Each layer is strained to the substrate's lattice and relaxed in r²SCAN+rVV10. Its band edges are HSE06's, plus the shift that spin–orbit coupling gives the valence edge in r²SCAN. A superlattice of the two, relaxed in r²SCAN, lines them up. An alloy's conduction edge is the centre of its lowest unfolded valley. For the first layer, our DFT code then relaxed the small cell and several random ones of 256 atoms in r²SCAN+rVV10, under the same strain, and calculated their levels in HSE06. The random cells' mean edges take the place of the small cell's. They are lined up with that cell by the mean potential at their atoms. The two programs' energies are matched at the small cell's highest filled and lowest empty levels, and our DFT code's unfolded weights are scaled to match VASP's in the small cell. The superlattice, the spin–orbit shift and the structures that are shown are the small cell's.", "check_against_measurements": {"summary": "Against ten measured wurtzite junctions, all with GaN or ZnO as one side, changes in the barrier for holes were worse than predicting none. That comes from ScAlN on GaN, which missed a second-hand value (Jin et al., 2020, as quoted by Lonergan et al., 2026) by 0.79 eV. Our DFT code gives the same barrier within 0.01, and the cause is unchecked. Scandium was left out of these rules after that was seen. The other nine missed by 0.07 on average, where their measured barriers average only 0.11 and none is over 0.25, so they miss the bar too. Of four barriers for electrons, two came out at about half the measured value, and one at over twice it. Larger barriers are unchecked, and the gaps weren't scored.", "properties": {"barrier for electrons": {"bar": "missed, with only four measured junctions against the six needed, which were 0.18 eV off on barriers that average 0.33", "least_change_taken_as_resolved": "0.35 eV"}, "barrier for holes": {"bar": "missed, with an error in a change of 0.25 eV, or 0.09 without one junction with scandium, where predicting no change has 0.17 and the bar is half of that", "least_change_taken_as_resolved": "0.35 eV"}}, "failed": {"barrier for holes, counting one junction with scandium, which was then left out of the family": "an error in a change of 0.25 eV, against a bar of 0.09 and 0.17 for predicting no change"}}, "limits": "The atoms are at rest and the interfaces abrupt. Each layer is taken as coherent and uniform, whether or not it could be grown so. This method's gaps are mostly too small, by up to about 0.3 eV in cubic III–V compounds, 0.5 in cubic II–VI ones and 0.9 in ZnO, so it can close a narrow gap that is really open. In the first layer, the small cell lines indium up in a chain, which tends to lift and split its top valence levels. That is why the edges are from larger cells. The splitting and the structures that are shown, the superlattice's too, have the chain, and aren't the random alloy's. The random cells' standard errors are only from the scatter between them, and their edges aren't known to have converged with their size. In the first layer, the highest level of some random cells is a tail state with little of Γ's weight, and their band itself lies lower. The alloy of the second layer has only its small cell. An alloy's small cell can split its top valence bands without any strain, which lifts its valence edge. The small cell also mixes the valleys, so the conduction edge can lie 0.3 eV or more above the cell's lowest level, and is then uncertain by about 0.1. The check against measurements was made without the larger cells, so it doesn't test that step.", "definition": "A barrier is the step in energy that a carrier meets in passing from the first layer into the second, as the mean of the superlattice's two interfaces. For electrons it is the second layer's conduction edge less the first's, and for holes the first layer's valence edge less the second's.", "barriers_eV": {"HSE06": {"electrons": 0.438, "holes": -0.045}, "HSE06 with spin–orbit coupling": {"electrons": 0.438, "holes": -0.047}}, "alignment_as_calculated": "of type II, with electrons in the first layer and holes in the second, whose edges lie 3.18 eV apart, though its smaller barrier is near enough to zero for the method's error to change the type", "first_layer": {"material": "In0.3125Al0.6875N", "cell": "one special quasirandom structure of 32 atoms, and 12 random cells of 256 for its edges", "unstrained_a_by_Vegards_law_A": 3.24, "mean_strain_in_plane_percent": -1.1, "strain_along_growth_axis_percent": 0.75, "mean_tensile_stress_in_plane_GPa": -4.8, "mean_bond_lengths_A": {"Al–N": 1.909, "In–N": 2.101}, "band_gap_eV": {"HSE06": 3.226, "HSE06 with spin–orbit coupling": 3.229}, "standard_errors_of_the_random_cells_mean_eV": {"valence_edge": 0.024, "conduction_edge": 0.009, "gap": 0.027}, "small_cells_HSE06_valleys_above_its_own_conduction_edge_eV": {"Γ": [0.0], "U": [2.01, 2.07, 2.02], "K": [2.66], "M": [2.78, 2.97, 2.82]}, "small_cells_r2SCAN_splitting_of_top_two_valence_bands_by_strain_and_its_low_symmetry_eV": 0.108, "small_cells_own_highest_level_above_the_valence_edge_eV": 0.216, "structure_before_relaxing": {"cell_A": [[10.362, 0.0, 0.0], [0.0, 6.364, 0.0], [0.0, -3.182, 5.649]], "symbols": ["In", "N", "Al", "N", "In", "N", "Al", "N", "Al", "N", "In", "N", "In", "N", "Al", "N", "In", "N", "Al", "N", "Al", "N", "Al", "N", "Al", "N", "Al", "N", "Al", "N", "Al", "N"], "positions_A": [[1.295, 0.0, 1.883], [3.238, 0.0, 1.883], [3.886, 1.591, 0.942], [0.648, 1.591, 0.942], [1.295, -1.591, 4.708], [3.238, -1.591, 4.708], [3.886, 0.0, 3.766], [0.648, 0.0, 3.766], [1.295, 3.182, 1.883], [3.238, 3.182, 1.883], [3.886, 4.773, 0.942], [0.648, 4.773, 0.942], [1.295, 1.591, 4.708], [3.238, 1.591, 4.708], [3.886, 3.182, 3.766], [0.648, 3.182, 3.766], [6.476, 0.0, 1.883], [8.419, 0.0, 1.883], [9.067, 1.591, 0.942], [5.829, 1.591, 0.942], [6.476, -1.591, 4.708], [8.419, -1.591, 4.708], [9.067, 0.0, 3.766], [5.829, 0.0, 3.766], [6.476, 3.182, 1.883], [8.419, 3.182, 1.883], [9.067, 4.773, 0.942], [5.829, 4.773, 0.942], [6.476, 1.591, 4.708], [8.419, 1.591, 4.708], [9.067, 3.182, 3.766], [5.829, 3.182, 3.766]]}, "structure_after_relaxing": {"cell_A": [[10.362, 0.0, 0.0], [0.0, 6.364, 0.0], [0.0, -3.182, 5.654]], "symbols": ["In", "N", "Al", "N", "In", "N", "Al", "N", "Al", "N", "In", "N", "In", "N", "Al", "N", "In", "N", "Al", "N", "Al", "N", "Al", "N", "Al", "N", "Al", "N", "Al", "N", "Al", "N"], "positions_A": [[1.258, 0.011, 1.918], [3.43, 0.122, 1.986], [3.92, 1.626, 0.961], [0.518, 1.72, 0.982], [1.318, -1.622, 4.718], [3.467, -1.603, 4.721], [3.989, 0.007, 3.79], [0.427, -0.027, 3.794], [1.205, 3.161, 1.9], [3.142, 3.048, 1.988], [3.917, 4.721, 0.935], [0.54, 4.636, 1.001], [1.249, 1.614, 4.698], [3.378, 1.598, 4.557], [3.962, 3.17, 3.733], [0.458, 3.198, 3.592], [6.49, 0.044, 1.899], [8.608, -0.001, 1.885], [9.016, 1.613, 0.934], [5.797, 1.751, 0.865], [6.449, -1.579, 4.731], [8.364, -1.606, 4.735], [8.966, -0.014, 3.786], [5.861, 0.014, 3.916], [6.512, 3.181, 1.872], [8.387, 3.163, 1.891], [9.006, 4.736, 0.94], [6.025, 4.657, 0.849], [6.517, 1.598, 4.703], [8.417, 1.599, 4.712], [8.952, 3.187, 3.743], [5.888, 3.188, 3.731]]}}, "second_layer": {"material": "Al0.25Ga0.75N", "cell": "one special quasirandom structure of 32 atoms", "unstrained_a_by_Vegards_law_A": 3.162, "mean_strain_in_plane_percent": 0.83, "strain_along_growth_axis_percent": -0.52, "mean_tensile_stress_in_plane_GPa": 3.3, "mean_bond_lengths_A": {"Al–N": 1.901, "Ga–N": 1.952}, "band_gap_eV": {"HSE06": 3.619, "HSE06 with spin–orbit coupling": 3.62}, "HSE06_valleys_above_conduction_edge_eV": {"Γ": [0.0], "U": [1.88, 1.83, 1.87], "K": [2.56], "M": [2.9, 2.68, 2.88]}, "r2SCAN_splitting_of_top_two_valence_bands_by_strain_and_the_cells_low_symmetry_eV": 0.078, "structure_before_relaxing": {"cell_A": [[10.362, 0.0, 0.0], [0.0, 6.364, 0.0], [0.0, -3.182, 5.45]], "symbols": ["Al", "N", "Ga", "N", "Ga", "N", "Al", "N", "Ga", "N", "Ga", "N", "Ga", "N", "Ga", "N", "Ga", "N", "Ga", "N", "Ga", "N", "Ga", "N", "Al", "N", "Ga", "N", "Al", "N", "Ga", "N"], "positions_A": [[1.295, 0.0, 1.817], [3.238, 0.0, 1.817], [3.886, 1.591, 0.908], [0.648, 1.591, 0.908], [1.295, -1.591, 4.541], [3.238, -1.591, 4.541], [3.886, 0.0, 3.633], [0.648, 0.0, 3.633], [1.295, 3.182, 1.817], [3.238, 3.182, 1.817], [3.886, 4.773, 0.908], [0.648, 4.773, 0.908], [1.295, 1.591, 4.541], [3.238, 1.591, 4.541], [3.886, 3.182, 3.633], [0.648, 3.182, 3.633], [6.476, 0.0, 1.817], [8.419, 0.0, 1.817], [9.067, 1.591, 0.908], [5.829, 1.591, 0.908], [6.476, -1.591, 4.541], [8.419, -1.591, 4.541], [9.067, 0.0, 3.633], [5.829, 0.0, 3.633], [6.476, 3.182, 1.817], [8.419, 3.182, 1.817], [9.067, 4.773, 0.908], [5.829, 4.773, 0.908], [6.476, 1.591, 4.541], [8.419, 1.591, 4.541], [9.067, 3.182, 3.633], [5.829, 3.182, 3.633]]}, "structure_after_relaxing": {"cell_A": [[10.362, 0.0, 0.0], [0.0, 6.364, 0.0], [0.0, -3.182, 5.448]], "symbols": ["Al", "N", "Ga", "N", "Ga", "N", "Al", "N", "Ga", "N", "Ga", "N", "Ga", "N", "Ga", "N", "Ga", "N", "Ga", "N", "Ga", "N", "Ga", "N", "Al", "N", "Ga", "N", "Al", "N", "Ga", "N"], "positions_A": [[1.299, -0.002, 1.817], [3.214, -0.004, 1.849], [3.884, 1.586, 0.914], [0.673, 1.555, 0.934], [1.302, -1.59, 4.536], [3.271, -1.56, 4.512], [3.881, 0.002, 3.628], [0.667, 0.002, 3.599], [1.292, 3.184, 1.814], [3.243, 3.184, 1.812], [3.894, 4.776, 0.911], [0.664, 4.809, 0.931], [1.304, 1.589, 4.538], [3.265, 1.558, 4.515], [3.906, 3.179, 3.634], [0.641, 3.179, 3.64], [6.465, 0.0, 1.82], [8.416, 0.0, 1.811], [9.066, 1.593, 0.913], [5.843, 1.625, 0.935], [6.463, -1.582, 4.536], [8.422, -1.586, 4.534], [9.067, 0.007, 3.634], [5.787, 0.037, 3.655], [6.47, 3.184, 1.815], [8.374, 3.182, 1.806], [9.056, 4.771, 0.906], [5.864, 4.74, 0.897], [6.456, 1.585, 4.538], [8.363, 1.585, 4.534], [9.044, 3.175, 3.633], [5.874, 3.148, 3.619]]}}, "superlattice_before_relaxing": {"cell_A": [[10.362, 0.0, 0.0], [0.0, 6.364, 0.0], [0.0, 0.0, 22.205]], "symbols": ["In", "N", "Al", "N", "In", "N", "Al", "N", "Al", "N", "In", "N", "In", "N", "Al", "N", "In", "N", "Al", "N", "Al", "N", "Al", "N", "Al", "N", "Al", "N", "Al", "N", "Al", "N", "In", "N", "Al", "N", "In", "N", "Al", "N", "Al", "N", "In", "N", "In", "N", "Al", "N", "In", "N", "Al", "N", "Al", "N", "Al", "N", "Al", "N", "Al", "N", "Al", "N", "Al", "N", "Al", "N", "Ga", "N", "Ga", "N", "Al", "N", "Ga", "N", "Ga", "N", "Ga", "N", "Ga", "N", "Ga", "N", "Ga", "N", "Ga", "N", "Ga", "N", "Al", "N", "Ga", "N", "Al", "N", "Ga", "N", "Al", "N", "Ga", "N", "Ga", "N", "Al", "N", "Ga", "N", "Ga", "N", "Ga", "N", "Ga", "N", "Ga", "N", "Ga", "N", "Ga", "N", "Ga", "N", "Al", "N", "Ga", "N", "Al", "N", "Ga", "N"], "positions_A": [[1.258, 0.011, 1.918], [3.43, 0.122, 1.986], [3.92, 1.626, 0.961], [0.518, 1.72, 0.982], [1.318, 4.742, 4.718], [3.467, 4.761, 4.721], [3.989, 0.007, 3.79], [0.427, 6.337, 3.794], [1.205, 3.161, 1.9], [3.142, 3.048, 1.988], [3.917, 4.721, 0.935], [0.54, 4.636, 1.001], [1.249, 1.614, 4.698], [3.378, 1.598, 4.557], [3.962, 3.17, 3.733], [0.458, 3.198, 3.592], [6.49, 0.044, 1.899], [8.608, 6.363, 1.885], [9.016, 1.613, 0.934], [5.797, 1.751, 0.865], [6.449, 4.785, 4.731], [8.364, 4.758, 4.735], [8.966, 6.35, 3.786], [5.861, 0.014, 3.916], [6.512, 3.181, 1.872], [8.387, 3.163, 1.891], [9.006, 4.736, 0.94], [6.025, 4.657, 0.849], [6.517, 1.598, 4.703], [8.417, 1.599, 4.712], [8.952, 3.187, 3.743], [5.888, 3.188, 3.731], [1.258, 3.193, 7.572], [3.43, 3.304, 7.641], [3.92, 4.808, 6.615], [0.518, 4.902, 6.637], [1.318, 1.56, 10.372], [3.467, 1.579, 10.375], [3.989, 3.189, 9.444], [0.427, 3.155, 9.448], [1.205, 6.343, 7.554], [3.142, 6.23, 7.643], [3.917, 1.539, 6.589], [0.54, 1.454, 6.655], [1.249, 4.796, 10.352], [3.378, 4.78, 10.212], [3.962, 6.352, 9.387], [0.458, 0.016, 9.246], [6.49, 3.226, 7.553], [8.608, 3.181, 7.539], [9.016, 4.795, 6.589], [5.797, 4.933, 6.519], [6.449, 1.603, 10.385], [8.364, 1.576, 10.389], [8.966, 3.168, 9.44], [5.861, 3.196, 9.57], [6.512, 6.363, 7.526], [8.387, 6.345, 7.545], [9.006, 1.554, 6.594], [6.025, 1.475, 6.503], [6.517, 4.78, 10.357], [8.417, 4.781, 10.366], [8.952, 0.005, 9.397], [5.888, 0.006, 9.385], [1.299, 6.362, 13.125], [3.214, 6.36, 13.157], [3.884, 1.586, 12.222], [0.673, 1.555, 12.242], [1.302, 4.774, 15.844], [3.271, 4.804, 15.82], [3.881, 0.002, 14.936], [0.667, 0.002, 14.908], [1.292, 3.184, 13.122], [3.243, 3.184, 13.12], [3.894, 4.776, 12.22], [0.664, 4.809, 12.24], [1.304, 1.589, 15.847], [3.265, 1.558, 15.823], [3.906, 3.179, 14.942], [0.641, 3.179, 14.948], [6.465, 0.0, 13.128], [8.416, 0.0, 13.119], [9.066, 1.593, 12.222], [5.843, 1.625, 12.244], [6.463, 4.782, 15.844], [8.422, 4.778, 15.842], [9.067, 0.007, 14.942], [5.787, 0.037, 14.963], [6.47, 3.184, 13.123], [8.374, 3.182, 13.115], [9.056, 4.771, 12.214], [5.864, 4.74, 12.205], [6.456, 1.585, 15.846], [8.363, 1.585, 15.842], [9.044, 3.175, 14.941], [5.874, 3.148, 14.927], [1.299, 3.18, 18.574], [3.214, 3.178, 18.605], [3.884, 4.768, 17.67], [0.673, 4.737, 17.69], [1.302, 1.592, 21.293], [3.271, 1.622, 21.269], [3.881, 3.184, 20.384], [0.667, 3.184, 20.356], [1.292, 0.002, 18.57], [3.243, 0.002, 18.569], [3.894, 1.594, 17.668], [0.664, 1.627, 17.688], [1.304, 4.771, 21.295], [3.265, 4.74, 21.272], [3.906, 6.361, 20.39], [0.641, 6.361, 20.396], [6.465, 3.182, 18.576], [8.416, 3.182, 18.568], [9.066, 4.775, 17.67], [5.843, 4.807, 17.692], [6.463, 1.6, 21.292], [8.422, 1.596, 21.29], [9.067, 3.189, 20.391], [5.787, 3.219, 20.411], [6.47, 0.002, 18.571], [8.374, 6.364, 18.563], [9.056, 1.589, 17.662], [5.864, 1.558, 17.653], [6.456, 4.767, 21.294], [8.363, 4.767, 21.291], [9.044, 6.357, 20.389], [5.874, 6.33, 20.375]]}, "superlattice_after_relaxing": {"cell_A": [[10.362, 0.0, 0.0], [0.0, 6.364, 0.0], [0.0, 0.0, 22.205]], "symbols": ["In", "N", "Al", "N", "In", "N", "Al", "N", "Al", "N", "In", "N", "In", "N", "Al", "N", "In", "N", "Al", "N", "Al", "N", "Al", "N", "Al", "N", "Al", "N", "Al", "N", "Al", "N", "In", "N", "Al", "N", "In", "N", "Al", "N", "Al", "N", "In", "N", "In", "N", "Al", "N", "In", "N", "Al", "N", "Al", "N", "Al", "N", "Al", "N", "Al", "N", "Al", "N", "Al", "N", "Al", "N", "Ga", "N", "Ga", "N", "Al", "N", "Ga", "N", "Ga", "N", "Ga", "N", "Ga", "N", "Ga", "N", "Ga", "N", "Ga", "N", "Ga", "N", "Al", "N", "Ga", "N", "Al", "N", "Ga", "N", "Al", "N", "Ga", "N", "Ga", "N", "Al", "N", "Ga", "N", "Ga", "N", "Ga", "N", "Ga", "N", "Ga", "N", "Ga", "N", "Ga", "N", "Ga", "N", "Al", "N", "Ga", "N", "Al", "N", "Ga", "N"], "positions_A": [[1.25, 0.007, 1.823], [3.41, 0.113, 2.014], [3.859, 1.638, 1.015], [0.566, 1.739, 0.853], [1.329, 4.743, 4.683], [3.477, 4.762, 4.734], [3.998, 0.007, 3.803], [0.454, 6.342, 3.733], [1.22, 3.168, 1.842], [3.13, 3.064, 2.038], [3.875, 4.718, 0.94], [0.585, 4.621, 0.85], [1.268, 1.617, 4.665], [3.398, 1.599, 4.583], [3.974, 3.174, 3.758], [0.462, 3.199, 3.54], [6.496, 0.034, 1.89], [8.63, 6.363, 1.899], [9.057, 1.625, 0.986], [5.738, 1.764, 0.943], [6.466, 4.786, 4.735], [8.385, 4.761, 4.729], [8.986, 6.351, 3.788], [5.877, 0.012, 3.918], [6.506, 3.184, 1.906], [8.393, 3.168, 1.916], [9.041, 4.729, 0.972], [5.985, 4.637, 0.872], [6.529, 1.596, 4.711], [8.436, 1.598, 4.711], [8.962, 3.188, 3.75], [5.901, 3.19, 3.757], [1.26, 3.199, 7.605], [3.436, 3.324, 7.661], [3.936, 4.805, 6.614], [0.541, 4.894, 6.614], [1.319, 1.53, 10.396], [3.457, 1.568, 10.262], [4.002, 3.203, 9.46], [0.456, 3.18, 9.522], [1.228, 6.335, 7.539], [3.156, 6.213, 7.641], [3.924, 1.548, 6.619], [0.571, 1.46, 6.643], [1.321, 4.823, 10.41], [3.455, 4.788, 10.324], [3.977, 6.331, 9.373], [0.484, -0.011, 9.236], [6.514, 3.224, 7.57], [8.64, 3.182, 7.517], [9.038, 4.793, 6.566], [5.817, 4.922, 6.521], [6.475, 1.564, 10.347], [8.382, 1.568, 10.269], [8.988, 3.179, 9.406], [5.872, 3.184, 9.594], [6.531, 6.358, 7.509], [8.408, 6.342, 7.504], [9.033, 1.554, 6.578], [6.036, 1.48, 6.51], [6.477, 4.796, 10.363], [8.382, 4.785, 10.277], [8.975, -0.01, 9.335], [5.895, -0.005, 9.352], [1.283, 6.363, 13.215], [3.215, 6.365, 13.135], [3.935, 1.573, 12.175], [0.613, 1.537, 12.386], [1.293, 4.773, 15.877], [3.267, 4.803, 15.812], [3.876, 0.003, 14.924], [0.658, 0.0, 14.975], [1.278, 3.179, 13.179], [3.248, 3.175, 13.069], [3.938, 4.785, 12.205], [0.609, 4.822, 12.395], [1.293, 1.589, 15.876], [3.258, 1.559, 15.804], [3.898, 3.177, 14.918], [0.634, 3.18, 14.996], [6.47, 0.005, 13.122], [8.405, -0.0, 13.1], [9.021, 1.585, 12.16], [5.893, 1.609, 12.164], [6.452, 4.78, 15.834], [8.411, 4.777, 15.846], [9.06, 0.005, 14.934], [5.778, 0.039, 14.949], [6.474, 3.175, 13.086], [8.366, 3.178, 13.081], [9.02, 4.774, 12.168], [5.898, 4.754, 12.184], [6.449, 1.585, 15.835], [8.353, 1.585, 15.841], [9.034, 3.175, 14.926], [5.868, 3.144, 14.896], [1.283, 3.174, 18.557], [3.2, 3.161, 18.589], [3.873, 4.771, 17.677], [0.66, 4.743, 17.711], [1.283, 1.628, 21.282], [3.27, 1.639, 21.381], [3.858, 3.17, 20.37], [0.632, 3.167, 20.302], [1.275, 0.008, 18.588], [3.233, 0.019, 18.57], [3.887, 1.592, 17.647], [0.644, 1.621, 17.699], [1.236, 4.742, 21.242], [3.186, 4.739, 21.152], [3.885, 6.387, 20.403], [0.617, 6.381, 20.413], [6.448, 3.183, 18.565], [8.396, 3.18, 18.595], [9.051, 4.776, 17.691], [5.833, 4.815, 17.688], [6.427, 1.637, 21.324], [8.391, 1.603, 21.408], [9.044, 3.175, 20.431], [5.767, 3.228, 20.391], [6.453, 0.007, 18.587], [8.358, 6.366, 18.603], [9.037, 1.588, 17.676], [5.856, 1.555, 17.643], [6.489, 4.749, 21.286], [8.389, 4.763, 21.376], [9.016, 6.373, 20.451], [5.863, 6.338, 20.407]]}, "run_times": ["r²SCAN+rVV10 relaxation of the 32-atom cell in our DFT code (32 atoms): 19 s on 16 vCPUs (Intel Xeon).", "HSE06 levels of the 32-atom cell in our DFT code (32 atoms): 49 s on 16 vCPUs (Intel Xeon).", "r²SCAN+rVV10 relaxation of a random cell of 256 atoms in our DFT code, 12 runs (256 atoms): 122 to 374 s each on 32 vCPUs (AMD EPYC, Intel Xeon).", "HSE06 levels of a random cell of 256 atoms in our DFT code, 6 runs (256 atoms): 95 to 264 s each on 32 vCPUs (AMD EPYC, Intel Xeon).", "HSE06 levels of a random cell of 256 atoms in our DFT code, 6 runs (256 atoms): 15 to 23 s each on one H100."]}